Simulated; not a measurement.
{"formula": "K4NpS5", "space_group": "I4/m", "property": "Mössbauer parameters", "of": {"nucleus": "237Np"}, "method": {"name": "r²SCAN+rVV10", "program": "dft", "known_error": "In our tests its isomer shifts missed 6 measured ones by 6 mm/s on average, of a range of 92."}, "notes": ["The parameters are for atoms at rest. They are calculated with harder PAW data than usual. Velocities are for the γ ray of 59.54 keV. The coupling is eQVzz, for the ground level's tabulated quadrupole moment Q of +3886 mb (Stone, IAEA, INDC(NDS)-0833, 2021).", "The isomer shift is against NpAl₂, from the density at the nucleus by a straight line that is fitted to the measured shifts of 6 sites. So few sites, of which only one is in a metal, make the known error itself unsure. The one of Np(VI) was missed by 16 mm/s when it was left out of the fit. We haven't compared this nucleus's calculated couplings with measured ones.", "Spin–orbit coupling is left out, which can move the gradients at and beside Np. In our tests it moved some heavy elements' by next to nothing, and Bi's in Bi₂Se₃ by over half.", "The gradients are those of the magnetic state, whose order, uneven filling of the orbitals or slight distortion can give a site a gradient or an asymmetry that the structure's symmetry forbids.", "The remaining notes are on the crystal's structure and ground state.", "A partly filled 5f shell has several states in r²SCAN, and a calculation can end in one that is up to 0.1 eV per atom above the lowest, with another gap and another ranking of the magnetic orders.", "The ground state's moments on neptunium are the spins alone, without the orbital moments that spin–orbit coupling brings. The real moments on neptunium, and their order, may be quite different, or they may vanish.", "r²SCAN puts the filled 5f levels of neptunium too high and the empty ones too low, so the real gap may be much wider than r²SCAN's.", "With spin–orbit coupling a gap in r²SCAN+rVV10 is usually too narrow, so it needn't be nearer the real one than the gap without.", "r²SCAN+rVV10 can choose the wrong magnetic order, or give one to a crystal that really has none."], "caution": "The crystal's structure or ground state is in some doubt; see the notes after the results.", "values": {"sites": {"Np": {"isomer_shift_mm_per_s": -29, "quadrupole_coupling_mm_per_s": null}}}, "structure": {"cell": {"a": 9.736, "c": 5.877}, "sites": [["K", "8h", 0.1956, 0.4057, 0], ["Np", "2a", 0, 0, 0], ["S", "2b", 0, 0, 0.5], ["S", "8h", 0.0817, 0.7571, 0]], "relaxed_in": "r²SCAN+rVV10", "starting_structure": "a calculated one, made by putting other elements into a structure from the Materials Project or the Crystallography Open Database and relaxing it with the learned potential PET-OMat"}, "ground_state": {"method": "r²SCAN+rVV10", "program": "dft", "energy_above_hull_meV_per_atom": 121, "magnetic_order": "antiferromagnetic"}, "notes_on_the_results": {"notes": ["At Np the calculation gives a quadrupole coupling eQVzz of +74.51 mm/s, from Vzz = +38.1 along c and η = 0.00, with Vzz in 10²¹ V/m².", "No quadrupole coupling is given as a value, since the f shell may be partly filled, and this calculation can't be relied on for which of its orbitals are filled.", "No hyperfine field is given, since at Np it usually comes mostly from the 5f electrons' orbital moment, which needs spin–orbit coupling.", "The remaining notes are on the crystal's structure and ground state.", "The crystal's relaxation moved far from the starting structure."]}, "run_times": {"this_property": ["r²SCAN+rVV10 single point with electric field gradients (20 atoms, 96 k-points, spin-polarised, 800 eV cutoff): 4.3 min on 16 vCPUs (Intel Xeon)."]}}